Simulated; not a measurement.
{"formula": "La3Ag4Ga2", "space_group": "C2/m", "property": "plasma frequency and Fermi velocity", "method": {"name": "r²SCAN", "program": "The DFT code and BoltzTraP2 26.3.1", "known_error": "In our tests on 28 metals, its plasma frequencies missed the measured ones by 13% in the median and were mostly too high, most of all in the magnets Fe and FeSn, at 1.7 and 2.6 times the measured."}, "notes": ["BoltzTraP2 interpolated the bands from 2017 irreducible k-points. The sums over the Fermi surface are at 300 K, without spin–orbit coupling. The plasma frequency is Drude's, unscreened. All electrons are taken to have one mean free path λ, which isn't calculated. Correlations that make electrons heavier are left out."], "structure": {"cell": {"a": 11.209, "b": 4.69, "c": 8.997, "beta": 112.17}, "sites": [["La", "2a", 0, 0, 0], ["La", "4i", 0.339, 0, 0.3304], ["Ag", "4i", 0.0715, 0, 0.3972], ["Ag", "4i", 0.2864, 0, 0.9425], ["Ga", "4i", 0.3814, 0, 0.7119]], "relaxed_in": "r²SCAN", "starting_structure": "a calculated one from the Alexandria database"}, "values": {"plasma_frequency_eV": 3.42, "rms_fermi_velocity_1e5_m_per_s": 3.55, "resistivity_times_mean_free_path_1e-16_ohm_m2": 16.9, "lowest_plasma_frequency_eV": 2.85, "highest_plasma_frequency_eV": 3.92, "resistivity_times_mean_free_path_along_best_axis_1e-16_ohm_m2": 13.6, "resistivity_times_mean_free_path_along_worst_axis_1e-16_ohm_m2": 21.3}, "ground_state": {"method": "r²SCAN", "program": "dft", "energy_above_hull_meV_per_atom": 42, "magnetic_order": "none"}, "notes_on_the_results": {"notes": ["The plasma frequency is 3.92 eV at 13° from c, 3.38 along b and 2.85 at 13° from the normal to the bc plane, with a root mean square of 3.42. On their own k-mesh, these sums have 0.86 states per eV and atom at the Fermi level.", "The resistivity times λ is 13.6 × 10⁻¹⁶ Ω m² at 7° from c, 17.6 along b and 21.3 at 7° from the normal to the bc plane, with a harmonic mean of 16.9."]}, "run_times": {"this_property": ["r²SCAN single point with band energies, 8 runs (9 atoms, 240 k-points): from 15 s (bands at 112 k-points) to 53 s (bands at 1,008 k-points) on 16 vCPUs (AMD EPYC), summing to 4.3 min.", "BoltzTraP2, band interpolation and Boltzmann transport, 4 runs (9 atoms, 6 bands): from 3 s (112 irreducible k-points) to 22 s (2,017 irreducible k-points) on 4 vCPUs (AMD EPYC), summing to 34 s.", "Together these used 71 vCPU-minutes."]}}